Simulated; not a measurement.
{"formula": "Sc5Sb4Te", "space_group": "I4/m", "property": "surface energy and work function", "of": {"face": "(3 1 0)", "termination": "Sc5Sb4Te, with Sc5Sb4Te at 2.93 Å beneath it as cut"}, "method": {"name": "r²SCAN+rVV10 on a slab", "program": "our DFT code", "known_error": "In our r²SCAN tests, work functions were 0.2 eV too low on average and up to 0.7 (37 faces of 16 crystals), and five elements' mean surface energies within 21% of measurement; compounds' are untested."}, "notes": ["The surface stress is rough: in our test on one face of a metal, it went from 0.8 to 1.9 N/m with the mesh and the thickness.", "The cut breaks 9.3 Sc–Sb (2.89 to 2.93 Å) and 2.3 Sc–Te (2.99 Å) bonds per nm², for the two new faces together.", "The slab is bare and stoichiometric. A learned potential (PET-OMat) chose its cut and starting positions, from which r²SCAN+rVV10 relaxed it. A reconstruction may have been missed, and no other thickness was tried.", "The values leave out spin–orbit coupling."], "structure": {"cell": {"a": 9.265, "c": 5.855}, "sites": [["Sc", "2a", 0, 0, 0], ["Sc", "8h", 0.194, 0.3985, 0], ["Sb", "8h", 0.1018, 0.7014, 0], ["Te", "2b", 0, 0, 0.5]], "relaxed_in": "r²SCAN+rVV10", "starting_structure": "a guess, made by putting other elements into another crystal's structure, and relaxing or resizing it with learned potentials", "slab": {"atoms": 40, "thickness_A": 11.7, "surface_cell": {"a": 5.85, "b": 14.94, "gamma": 78.7}}}, "values": {"surface_energy_J_per_m2": 0.69, "work_function_eV": 3.95, "tensile_surface_stress_averaged_over_directions_N_per_m": 1.5, "outer_atoms_move_out_from_slab_middle_A": {"Sc": -0.19, "Sb": 0.16, "Te": 0.15}}, "ground_state": {"method": "r²SCAN+rVV10", "program": "our DFT code", "energy_above_hull_meV_per_atom": 2, "magnetic_order": "none"}, "notes_on_the_results": {"notes": ["The remaining notes are on the crystal's structure and ground state.", "An estimate puts this formula's other structure higher. It rests on a stored DFT result in VASP's r²SCAN, shifted by a fit to the scale of our DFT code's r²SCAN+rVV10. Only the shift depends on a structure that a learned potential relaxed."]}, "run_times": {"this_property": ["The learned potential PET-OMat, first guess at the structure, which DFT may not use (10 atoms): 9 s on 4 vCPUs (AMD EPYC).", "The learned potential PET-OMat, screening and relaxations of candidate slabs, 4 runs (at most 112 atoms): from 26 s (1 face) to 2.3 min (14 faces) on 16 vCPUs, summing to 4.3 min.", "Our DFT code, r²SCAN+rVV10 relaxation in a fixed cell, 5 runs (cell with vacuum): from 26 s (30 atoms, 28 k-points, 4 steps) to 1.8 min (40 atoms, 21 k-points, 4 steps) on 16 vCPUs, summing to 5.3 min.", "Our DFT code, r²SCAN+rVV10 single point, 10 runs: from 16 s (10 atoms, 10×10×10 k-mesh) to 95 s (60 atoms, 30 k-points, cell with vacuum) on 16 vCPUs (AMD EPYC), summing to 8.7 min.", "Together these used 4.9 vCPU-hours.", "These runs were for 5 cuts of its faces together."]}}